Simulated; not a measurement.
{"formula": "MnCo5Al6", "space_group": "Cmmm", "property": "surface energy and work function", "of": {"face": "(0 0 1)", "termination": "half a plane of MnCo2, with 3 Al at 1.51 Å beneath it as cut"}, "method": {"name": "r²SCAN on a slab", "program": "dft", "known_error": "In our r²SCAN tests on four faces of Fe and Ni, work functions were 0.25 to 1.0 eV too low, and Fe's mean surface energy matched measurement; other magnets' are untested."}, "notes": ["The slab was started in the crystal's magnetic order, and no other was tried at the face.", "The surface stress is rough: in our test on one face of a metal, it went from 0.8 to 1.9 N/m with the mesh and the thickness.", "The moments are sizes, for each element's outermost atoms, however deep those lie. Each is within a sphere whose radius is about 0.4 of its atom's shortest bond, so a change in that bond at the face changes the value by that alone.", "The cut leaves half of one plane on each side, and a face that ends in a whole plane can have very different values.", "The slab is bare and stoichiometric. A learned potential (PET-OMat) chose its cut and starting positions, from which r²SCAN relaxed it. A reconstruction may have been missed, and no other thickness was tried.", "The remaining notes are on the crystal's structure and ground state.", "r²SCAN puts the magnetic metals Cr, Fe and Co too low in energy beside many of their compounds, so one that has been made can seem unstable, most of all where that element is among its competing phases.", "r²SCAN can give a metal moments that are too large, or that the real one lacks, and can choose the wrong order."], "structure": {"cell": {"a": 4.011, "b": 12.053, "c": 5.843}, "sites": [["Mn", "2a", 0, 0, 0], ["Co", "2d", 0, 0, 0.5], ["Co", "4i", 0, 0.3372, 0], ["Co", "4j", 0, 0.334, 0.5], ["Al", "4l", 0, 0.5, 0.2656], ["Al", "8n", 0, 0.1712, 0.2563]], "relaxed_in": "r²SCAN", "starting_structure": "a calculated one from the Alexandria database", "slab": {"atoms": 48, "thickness_A": 11.7, "surface_cell": {"a": 4.01, "b": 12.05, "gamma": 90.0}}}, "values": {"surface_energy_J_per_m2": 2.55, "work_function_eV": 4.07, "tensile_surface_stress_averaged_over_directions_N_per_m": 2.1, "outer_atoms_move_out_from_slab_middle_A": {"Mn": 0.34, "Co": -0.08}, "moment_within_spheres_of_topmost_atoms_μB": {"Mn": 4.27, "Co": 1.18}, "their_moment_within_spheres_in_the_crystal_μB": {"Mn": 3.14, "Co": 0.2}}, "ground_state": {"method": "r²SCAN", "program": "dft", "energy_above_hull_meV_per_atom": 32, "magnetic_order": "ferrimagnetic"}, "notes_on_the_results": {"notes": ["The cut breaks 33.1 Co–Al (2.50 Å), 16.5 Mn–Al (2.54 to 2.55 Å), 12.4 Co–Co (2.91 to 2.92 Å) and 4.1 Mn–Co (2.92 Å) bonds per nm², for the two new faces together.", "Another cut of this face gives 2.26 J/m², as the mean of its two sides."]}, "run_times": {"this_property": ["The learned potential PET-OMat, first guess at the structure, which DFT may not use (12 atoms): 11 s on 4 vCPUs (AMD EPYC).", "The learned potential PET-OMat, screening and relaxations of candidate slabs, 4 runs: from 33 s (at most 96 atoms, 1 face) to 2.4 min (at most 96 atoms, 13 faces) on 16 vCPUs (AMD EPYC), summing to 5.0 min.", "r²SCAN relaxation in a fixed cell, 4 runs (spin-polarised, cell with vacuum): from 44 s (24 atoms, 63 k-points, 5 steps) to 2.1 min (72 atoms, 21 k-points, 6 steps) on 16 vCPUs (AMD EPYC), summing to 5.6 min.", "r²SCAN single point, 8 runs (spin-polarised): from 35 s (12 atoms, 2,352 k-points) to 3.1 min (72 atoms, 50 k-points, cell with vacuum) on 16 vCPUs (AMD EPYC), summing to 12 min.", "Together these used 6.0 vCPU-hours.", "These runs were for 4 cuts of its faces together."]}}